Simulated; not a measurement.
{"material": "Hf0.5Zr0.5O2, as a (001) film at +1% biaxial strain", "series": ["Hf0.5Zr0.5O2, in a cell of 32 formula units, as a (001) film: the strain changes", "Fluorite oxides, in a cell of 32 formula units, as a (001) film at +1% strain: the host changes", "Hf0.5Zr0.5O2, in a cell of 32 formula units, as a film at +1% strain: the film's plane changes"], "method": "Plane-wave PAW DFT in our DFT code, with static nuclei, in a neutral periodic cell of 32 formula units, Hf16Zr16O64. Structures were searched with the learned potential PET-MAD, which also proposed the steps, and relaxed on r²SCAN+rVV10's forces at the k-point (¼, ¼, ¼). Values in r²SCAN, PBEsol and LDA are each relaxed again in that functional, on its own lattice, and HSE06's are single points on the r²SCAN+rVV10 structures. Energies, gaps and charges are taken on four k-points that include Γ, after a search for lower electronic states, which also tries spin in the main method, and in the others if the gap is narrow. A gap is between the last filled and the first empty level there, a defect's included. The smooth cutoff is centred at 570 eV, or 510 eV in HSE06. The film is a bulk cell with no surfaces, whose plane is held at this strain from the same composition's stress-free polar phase (positive is tensile). It can stretch and shear out of that plane. The polar phase's long axis is a, its polar and spacer layers alternate along b, and its polar axis is c. Space groups are those of the pure oxides. Each phase was tested for a plateau by relaxing its atoms further, towards 0.001 eV/Å, and then its cell if they moved, and any fall of over 0.5 meV per formula unit was kept. The cations are in one fixed quasi-random arrangement. Coordinations are Hoppe's effective ones, with their weighted bond lengths. Each rival phase is clamped to the same plane, in the lowest of the orientations that fit it best. The polar phase has the film's named orientation, and is listed again in its own lowest one, which is the fair match for its rivals. Lattices are in the first one's axes. The other methods keep the main one's orientations, which needn't be their lowest, as the functionals differ in how far they favour a denser one. A phase that wasn't found may last in an orientation that fits less well. Two cells' levels are lined up by the mean electrostatic potential at their O atoms. There is no vibrational, surface or interface energy.", "known_errors": ["The checks against measurements give mean differences, for r²SCAN+rVV10 unless another method is named. Our marks were set beforehand. A value's is in brackets, and changes between compositions or stresses have to be within 50% of their size, with 80% going the right way.", "The polar phase's lattice constants, against measured ones of HfO2 with Ce, Y or Zr and of ZrO2: 0.6% off on 16 values (mark 1%). This met our marks.", "The HSE06 gap, against a film of Hf0.5Zr0.5O2: 6% too high on 1 value (mark 10%). This met our marks.", "The tetragonal phase's energy over the monoclinic's at 0 K, against the heats of that change in hot HfO2 and ZrO2: 28% too high on 2 values (mark 30%); the change is 98% off. This missed our marks.", "Whether the dopants with which one lab found a high remanent polarisation (Y, La, Sr, Ba, Nd, Sm and Er) favour polar over monoclinic HfO2, at 6.25%, more than those with a low one (Al, Ga, In, Mg, Co and Ni): 42 of 42 pairs go the right way. This met our marks. The order within either group wasn't tested.", "Which way HfO2's phases move with more Y, Sr, Ba, Mg or Ce, against experiment: 5 of 6 go the right way. This met our marks. The wrong one is Mg's.", "Other dopants weren't checked, nor the effects of vacancies or strain.", "VASP's r²SCAN+rVV10 differs by 6% on 23 energies (of 36 meV per formula unit on average).", "In undoped crystals, on 33 energies (of 47 meV per formula unit on average), the differences from the RPA are 6% for r²SCAN+rVV10, 33% for r²SCAN, 13% for PBEsol, 35% for LDA and 50% for HSE06.", "A doped cell's stress-free phases are searched twice, the second time harder. So a lower form may remain.", "Another quasi-random arrangement of the dopants changed 84 energies between phases by 24% on average, and 28 meV per formula unit at most."], "energy_over_the_polar_phase_meV_per_formula_unit": {"monoclinic (P2₁/c)": {"r²SCAN+rVV10": -37.9, "r²SCAN": -50.4, "PBEsol": -54.8, "LDA": -45.0, "HSE06": -58.8, "methods_agree_on_the_sign": "yes"}, "antipolar orthorhombic (Pbca)": {"r²SCAN+rVV10": -19.2, "r²SCAN": -14.1, "PBEsol": -16.4, "LDA": -19.1, "HSE06": -10.7, "methods_agree_on_the_sign": "yes"}, "tetragonal (P4₂/nmc)": {"r²SCAN+rVV10": 61.2, "r²SCAN": 60.7, "PBEsol": 59.7, "LDA": 57.1, "HSE06": 61.4, "methods_agree_on_the_sign": "yes"}, "best-oriented polar": {"r²SCAN+rVV10": -4.6, "r²SCAN": -4.7, "PBEsol": -4.2, "LDA": -3.8, "HSE06": -4.0, "methods_agree_on_the_sign": "yes"}}, "lowest_of_these": {"r²SCAN+rVV10": "monoclinic", "r²SCAN": "monoclinic", "PBEsol": "monoclinic", "LDA": "monoclinic", "HSE06": "monoclinic"}, "changes": {"from": "Hf0.5Zr0.5O2, as a (001) film at 0% biaxial strain", "the monoclinic (P2₁/c) phase's energy over that of the polar phase in the film's named orientation, in meV per formula unit": {"r²SCAN+rVV10": -3.6, "r²SCAN": -2.2, "PBEsol": -4.1, "LDA": -5.2, "HSE06": -3.0, "methods_agree_on_the_sign": "yes"}, "the antipolar orthorhombic (Pbca) phase's energy over that of the polar phase in the film's named orientation, in meV per formula unit": {"r²SCAN+rVV10": -3.3, "r²SCAN": -2.4, "PBEsol": -3.2, "LDA": -3.7, "HSE06": -1.7, "methods_agree_on_the_sign": "too close to tell"}, "the tetragonal (P4₂/nmc) phase's energy over that of the polar phase in the film's named orientation, in meV per formula unit": {"r²SCAN+rVV10": 2.4, "r²SCAN": 0.7, "PBEsol": 3.4, "LDA": 7.6, "HSE06": 2.9, "methods_agree_on_the_sign": "too close to tell"}, "the best-oriented polar phase's energy over that of the polar phase in the film's named orientation, in meV per formula unit": {"r²SCAN+rVV10": -4.6, "r²SCAN": -4.7, "PBEsol": -4.2, "LDA": -3.8, "HSE06": -4.0, "methods_agree_on_the_sign": "yes"}, "the polar phase's gap, in eV": {"r²SCAN+rVV10": -0.01, "r²SCAN": 0.0, "PBEsol": 0.0, "LDA": -0.01, "HSE06": -0.01, "methods_agree_on_the_sign": "too close to tell"}, "the polar phase's last filled and first empty levels, in eV": {"HSE06": [-0.01, -0.02]}}, "phases": {"polar orthorhombic (Pca2₁)": {"search": "PET-MAD relaxed 1 start, of which 1 kept this phase, and r²SCAN+rVV10 refined 1.", "r²SCAN+rVV10": {"a_b_c_A": [5.303, 5.09, 5.033], "volume_per_cation_site_A3": 33.96, "by_element": {"Hf": {"coordination": 6.7, "bond_A": 2.14, "bader_charge_e": 2.73}, "Zr": {"coordination": 6.7, "bond_A": 2.152, "bader_charge_e": 2.69}, "O": {"coordination": 3.4, "bond_A": 2.145, "bader_charge_e": -1.36}}, "mean_anion_shifts_from_fluorite_A": {"tetragonal_along_a": 0.364, "polar_along_c": 0.278, "antipolar_along_c": 0.275}, "mean_stress_in_the_plane_GPa": 4.5}, "r²SCAN": {"a_b_c_A": [5.319, 5.101, 5.049]}, "PBEsol": {"a_b_c_A": [5.295, 5.085, 5.024]}, "LDA": {"a_b_c_A": [5.25, 5.047, 4.98]}, "gap_eV": {"r²SCAN+rVV10": 4.57, "r²SCAN": 4.58, "PBEsol": 4.03, "LDA": 4.05, "HSE06": 5.71}}, "monoclinic (P2₁/c)": {"search": "PET-MAD relaxed 6 starts, of which 6 kept this phase, and r²SCAN+rVV10 refined 2.", "r²SCAN+rVV10": {"a_b_c_A": [5.303, 5.09, 5.22], "angles_deg": [81.0, 90.0, 90.0], "volume_per_cation_site_A3": 34.79, "by_element": {"Hf": {"coordination": 6.8, "bond_A": 2.136, "bader_charge_e": 2.72}, "Zr": {"coordination": 6.8, "bond_A": 2.148, "bader_charge_e": 2.68}, "O": {"coordination": 3.5, "bond_A": 2.142, "bader_charge_e": -1.35}}, "mean_stress_in_the_plane_GPa": 3.6}, "r²SCAN": {"a_b_c_A": [5.319, 5.101, 5.255], "angles_deg": [80.8, 90.0, 90.0]}, "PBEsol": {"a_b_c_A": [5.295, 5.085, 5.231], "angles_deg": [80.6, 90.0, 90.0]}, "LDA": {"a_b_c_A": [5.25, 5.047, 5.179], "angles_deg": [80.7, 90.0, 90.0]}, "gap_eV": {"r²SCAN+rVV10": 4.34, "r²SCAN": 4.3, "PBEsol": 3.74, "LDA": 3.76, "HSE06": 5.44}, "last_filled_and_first_empty_levels'_shifts_from_the_polar_phase_eV": {"HSE06": [-0.05, -0.32]}}, "antipolar orthorhombic (Pbca)": {"search": "PET-MAD relaxed 2 starts, of which 2 kept this phase, and r²SCAN+rVV10 refined 2.", "r²SCAN+rVV10": {"a_b_c_A": [5.303, 5.09, 4.975], "volume_per_cation_site_A3": 33.58, "by_element": {"Hf": {"coordination": 6.9, "bond_A": 2.142, "bader_charge_e": 2.73}, "Zr": {"coordination": 6.8, "bond_A": 2.154, "bader_charge_e": 2.69}, "O": {"coordination": 3.4, "bond_A": 2.146, "bader_charge_e": -1.36}}, "mean_stress_in_the_plane_GPa": 3.7}, "r²SCAN": {"a_b_c_A": [5.319, 5.101, 4.988]}, "PBEsol": {"a_b_c_A": [5.295, 5.085, 4.969]}, "LDA": {"a_b_c_A": [5.25, 5.047, 4.93]}, "gap_eV": {"r²SCAN+rVV10": 4.49, "r²SCAN": 4.47, "PBEsol": 3.93, "LDA": 3.96, "HSE06": 5.63}, "last_filled_and_first_empty_levels'_shifts_from_the_polar_phase_eV": {"HSE06": [-0.13, -0.21]}}, "tetragonal (P4₂/nmc)": {"search": "PET-MAD relaxed 1 start, of which 1 kept this phase, and r²SCAN+rVV10 refined 1.", "r²SCAN+rVV10": {"a_b_c_A": [5.303, 5.09, 5.041], "volume_per_cation_site_A3": 34.02, "by_element": {"Hf": {"coordination": 6.1, "bond_A": 2.129, "bader_charge_e": 2.73}, "Zr": {"coordination": 6.2, "bond_A": 2.144, "bader_charge_e": 2.69}, "O": {"coordination": 3.1, "bond_A": 2.137, "bader_charge_e": -1.36}}, "mean_stress_in_the_plane_GPa": 4.7}, "r²SCAN": {"a_b_c_A": [5.319, 5.101, 5.054]}, "PBEsol": {"a_b_c_A": [5.295, 5.085, 5.032]}, "LDA": {"a_b_c_A": [5.25, 5.047, 4.988]}, "gap_eV": {"r²SCAN+rVV10": 4.86, "r²SCAN": 4.87, "PBEsol": 4.28, "LDA": 4.27, "HSE06": 5.98}, "last_filled_and_first_empty_levels'_shifts_from_the_polar_phase_eV": {"HSE06": [-0.16, 0.12]}}, "non-polar orthorhombic (Pbcn)": {"search": "PET-MAD relaxed 2 starts, of which 0 kept this phase, and r²SCAN+rVV10 refined 1.", "not_found": "In r²SCAN+rVV10 it relaxed to a structure nearer to the polar phase. It ended 0.03 Å rms from the pure polar phase, with 0 atoms over 0.7 Å from its sites, and 3% of the way to the Pbcn phase. That end lies at -4.6 meV per formula unit from the polar phase."}, "best-oriented polar": {"search": "PET-MAD relaxed 2 starts, of which 2 kept this phase, and r²SCAN+rVV10 refined 2.", "r²SCAN+rVV10": {"a_b_c_A": [5.303, 5.09, 5.013], "volume_per_cation_site_A3": 33.83, "by_element": {"Hf": {"coordination": 6.7, "bond_A": 2.137, "bader_charge_e": 2.73}, "Zr": {"coordination": 6.7, "bond_A": 2.15, "bader_charge_e": 2.69}, "O": {"coordination": 3.4, "bond_A": 2.142, "bader_charge_e": -1.36}}, "mean_stress_in_the_plane_GPa": 3.0}, "r²SCAN": {"a_b_c_A": [5.319, 5.101, 5.026]}, "PBEsol": {"a_b_c_A": [5.295, 5.085, 5.006]}, "LDA": {"a_b_c_A": [5.25, 5.047, 4.965]}, "gap_eV": {"r²SCAN+rVV10": 4.55, "r²SCAN": 4.56, "PBEsol": 4.01, "LDA": 4.02, "HSE06": 5.69}, "last_filled_and_first_empty_levels'_shifts_from_the_polar_phase_eV": {"HSE06": [-0.01, -0.03]}}}, "r²SCAN+rVV10_structure_of_the_polar_phase": {"cell_A": [[10.606, 0.0, 0.0], [0.0, 10.181, 0.0], [-0.008, 0.011, 10.066]], "fractional_positions": {"Hf": "0.0157 0.0084 0.0002; 0.0157 0.0089 0.4998; 0.9836 0.2411 0.7494; 0.0159 0.5085 0.5007; 0.9844 0.7417 0.2505; 0.2660 0.2423 0.5001; 0.2659 0.7416 0.4998; 0.4840 0.2423 0.2505; 0.4844 0.2422 0.7504; 0.5162 0.5082 0.0003; 0.5160 0.5080 0.5002; 0.4842 0.7410 0.2501; 0.7340 0.0090 0.7502; 0.7656 0.2411 0.9996; 0.7656 0.2416 0.5002; 0.7659 0.7422 0.0006", "Zr": "0.9845 0.2420 0.2503; 0.0143 0.5080 0.9995; 0.9841 0.7430 0.7501; 0.2345 0.0073 0.2503; 0.2342 0.0086 0.7491; 0.2655 0.2422 0.9997; 0.2348 0.5081 0.2504; 0.2347 0.5076 0.7494; 0.2650 0.7415 0.9997; 0.5156 0.0081 0.0000; 0.5151 0.0088 0.4994; 0.4852 0.7417 0.7497; 0.7348 0.0080 0.2495; 0.7343 0.5076 0.2502; 0.7346 0.5070 0.7503; 0.7658 0.7426 0.4999", "O": "0.1350 0.1418 0.1248; 0.1149 0.1434 0.3761; 0.1344 0.1448 0.6246; 0.1130 0.1433 0.8747; 0.0662 0.4093 0.1800; 0.1819 0.4093 0.4314; 0.0651 0.4092 0.6801; 0.1830 0.4097 0.9305; 0.1347 0.6436 0.1263; 0.1145 0.6442 0.3760; 0.1358 0.6432 0.6244; 0.1144 0.6432 0.8753; 0.0660 0.9086 0.1792; 0.1828 0.9095 0.4316; 0.0654 0.9108 0.6789; 0.1823 0.9101 0.9299; 0.3862 0.1076 0.1257; 0.3644 0.1089 0.3751; 0.3853 0.1087 0.6249; 0.3651 0.1079 0.8745; 0.3166 0.3400 0.1806; 0.4320 0.3422 0.4291; 0.3164 0.3397 0.6794; 0.4336 0.3418 0.9285; 0.3863 0.6066 0.1250; 0.3650 0.6078 0.3753; 0.3855 0.6070 0.6239; 0.3653 0.6063 0.8754; 0.3173 0.8397 0.1807; 0.4328 0.8407 0.4291; 0.3159 0.8405 0.6786; 0.4325 0.8412 0.9294; 0.6354 0.1446 0.1252; 0.6147 0.1454 0.3754; 0.6357 0.1443 0.6257; 0.6155 0.1442 0.8748; 0.5654 0.4095 0.1798; 0.6823 0.4094 0.4314; 0.5653 0.4091 0.6795; 0.6826 0.4088 0.9313; 0.6350 0.6439 0.1253; 0.6136 0.6432 0.3753; 0.6352 0.6423 0.6252; 0.6147 0.6431 0.8765; 0.5665 0.9088 0.1807; 0.6832 0.9105 0.4306; 0.5667 0.9107 0.6808; 0.6838 0.9092 0.9295; 0.8853 0.1069 0.1240; 0.8647 0.1075 0.3758; 0.8850 0.1064 0.6248; 0.8644 0.1064 0.8746; 0.8161 0.3406 0.1780; 0.9314 0.3421 0.4305; 0.8160 0.3390 0.6799; 0.9322 0.3401 0.9282; 0.8853 0.6082 0.1255; 0.8659 0.6073 0.3755; 0.8860 0.6066 0.6253; 0.8635 0.6081 0.8759; 0.8165 0.8397 0.1802; 0.9335 0.8423 0.4286; 0.8159 0.8416 0.6803; 0.9326 0.8413 0.9314"}}, "run_times": ["one phase's search with PET-MAD, and its r²SCAN+rVV10 relaxations in our DFT code, 5 runs (96 atoms): 59 to 85 s each on 4 vCPUs (AMD EPYC).", "tighter r²SCAN+rVV10 relaxations of the phases in our DFT code, 6 runs (96 atoms): 73 to 132 s each on 8 vCPUs (AMD EPYC, Intel Xeon).", "one phase's r²SCAN+rVV10 relaxations in our DFT code as a clamped film, with starts and steps from PET-MAD, 6 runs (96 atoms): 70 to 280 s each on 4 vCPUs (AMD EPYC).", "r²SCAN+rVV10 single points in our DFT code, with a search for lower electronic states and Bader charges (96 atoms): 697 s on 16 vCPUs (AMD EPYC).", "the phases, bands and saddle relaxed again in r²SCAN, in our DFT code, with steps from PET-MAD (96 atoms): 2,366 s on 8 vCPUs (AMD EPYC).", "tighter r²SCAN relaxations of the phases in our DFT code (96 atoms): 273 s on 8 vCPUs (AMD EPYC).", "r²SCAN single points in our DFT code, with a search for lower electronic states (96 atoms): 312 s on 16 vCPUs (AMD EPYC).", "the phases, bands and saddle relaxed again in PBEsol, in our DFT code, with steps from PET-MAD (96 atoms): 1,579 s on 8 vCPUs (AMD EPYC).", "tighter PBEsol relaxations of the phases in our DFT code (96 atoms): 403 s on 8 vCPUs (Intel Xeon).", "PBEsol single points in our DFT code, with a search for lower electronic states (96 atoms): 132 s on 16 vCPUs (AMD EPYC).", "the phases, bands and saddle relaxed again in LDA, in our DFT code, with steps from PET-MAD (96 atoms): 1,908 s on 8 vCPUs (AMD EPYC).", "tighter LDA relaxations of the phases in our DFT code (96 atoms): 272 s on 8 vCPUs (AMD EPYC).", "LDA single points in our DFT code, with a search for lower electronic states (96 atoms): 99 s on 16 vCPUs (AMD EPYC).", "HSE06 single points in our DFT code, with a search for lower electronic states (96 atoms): 77 s on one H200."]}